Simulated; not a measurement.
{"material": "amorphous SiO₂/largely crystalline HfO₂ with an oxide layer of 50% Ga and 50% In, at 10.9×10¹⁴ cations/cm²", "family": "thinner and thicker dipole layers between amorphous silica and largely crystalline hafnia", "design": {"dopant": "In", "codopant": "Ga", "share": 50, "cations": 12}, "added_cations_1e14_per_cm2": {"Ga": 5.44, "In": 5.44}, "method": "Learned potentials made this structure. NEP89 quenched the two films, and PET-MAD relaxed them, and then, with every mass set to 25 u, melted the middle of the stack at 5000 K, held it at 3200 K for 4.5 ps, cooled it to 1400 K in 9 ps and then to 100 K, and relaxed it. r²SCAN at 500 eV (PAW, Γ point, dipole correction) then relaxed it for up to 12 steps, towards 0.12 eV/Å. Atoms tagged 0 stayed where the potentials put them, and those tagged 2 moved as one body. The undoped stacks' and crystalline oxides' values were calculated beforehand in the DFT code, with the same PAW files. A threshold shift is the vacuum step of a blank, which is the same stack with a layer of HfO₂, less this stack's. The blank's layer has as many cations as this one. What HSE06 adds to the blank is taken from a blank with eight. No cell was tested for whether bonds still join the silica to the hafnia.", "check_against_measurements": "At this dose the method failed its check. With La, Al and Y, mean shifts from the blank were 0.37 V off, where predicting no shift gives 0.29, though the three came out in the measured order. From the stack with no layer, which wasn't the check's zero, they were 0.20 V off. The measured values were interpolated or scaled from other doses, and the other elements and quantities are unchecked at this one. No measured shift was compared for Ga. No measured shift was compared for In.", "limits": "There is no silicon channel, gate metal or fixed charge, and the layer was put at the interface by hand. The potentials have no explicit long-range electrostatics. PET-MAD's energies favour large dipoles more than r²SCAN's do, so it probably exaggerates differences between layers. The slab's free faces can set its gap. The melt's height is fixed by an assumed volume for each oxide, which the added thickness mostly repeats.", "note": "This is one small glass. Its step scatters from glass to glass by 0.6 to 1.2 V, depending on the layer, so only the mean of many is a prediction. A state's shares are as the DFT code divides it among the atoms, and another division would give other shares.", "zero_of_the_shifts": "The blank only adds HfO₂ to HfO₂, which should shift nothing, yet its vacuum step lies 0.41 ± 0.05 V from that of the stack with no layer, for an unknown cause. So the zero of these shifts is unsure by about that much, and those from the blank were mostly more negative than the measured ones. This layer's mean shift is negative from the blank and positive from the stack with no layer, so the calculation doesn't show which way it moves a threshold.", "threshold_shift_of_all_cells_V": {"mean": -0.045, "standard_error": 0.074, "cells": 126, "mean_from_the_stack_with_no_layer": 0.359}, "r2SCAN": {"vacuum_step_hafnia_less_silica_eV": 0.527, "slab_gap_eV": 2.429, "highest_filled_state_shares": {"Si": 0.0, "O": 0.96, "Hf": 0.04, "Ga": 0.0, "In": 0.0}, "lowest_empty_state_shares": {"Si": 0.11, "O": 0.57, "Hf": 0.02, "Ga": 0.05, "In": 0.24}, "threshold_shift_V": -2.349, "largest_force_left_eV_per_angstrom": 0.088, "dopants": {"Ga": {"effective_coordination_number": 4.43, "oxygen_bond_angstrom": 1.881, "share_of_its_oxygens_on_Si": 0.26, "share_of_its_oxygens_on_Hf": 0.61}, "In": {"effective_coordination_number": 4.91, "oxygen_bond_angstrom": 2.128, "share_of_its_oxygens_on_Si": 0.32, "share_of_its_oxygens_on_Hf": 0.56}}, "Si_O_Si_bridges": 42, "oxygens_on_one_Si": 11, "O_O_bonds": 0}, "structure_from_the_learned_potentials": {"cell_angstrom": [10.5, 10.5, 29.0], "elements": "Si Si Si O O O O O Si O O O O O O O O O Si O Si O O O Si O O O O O Si O Si O O Si Si O Si Si Si O O O Si O O O Si O O Si O Si Si O O O O O O O O Si O O O Si Si O Si Si Hf O O Hf Hf O Hf O O O O O O Hf O Hf O Hf Hf O O Hf Hf O O O O Hf O O Hf O O O O Hf Hf Hf O Hf O O O O O Hf O O O O O Hf O Hf Hf O Hf O O O Hf O Hf O O O O O Hf O O O Ga In Ga O In O O In Ga O O O O O In O O O O O Ga In O O O Ga O Ga O In", "tags": "101000110010010110110100101010110101100011110110011011010001100101011000122122212221121222221212122211121121112211112121112121221111222221211121111111111111111111111111111111", "positions_angstrom": [[5.601, 6.422, 10.465], [5.356, 6.507, 5.66], [5.611, 1.494, 9.045], [4.18, 5.397, 5.5], [1.628, 4.806, 5.428], [1.114, 8.47, 7.594], [4.953, 2.276, 10.303], [3.277, 3.692, 11.717], [8.049, 5.33, 5.872], [6.78, 2.412, 8.325], [8.706, 9.674, 11.066], [6.089, 2.103, 5.808], [2.906, 4.525, 7.724], [9.659, 2.484, 12.735], [0.042, 10.028, 5.796], [7.889, 3.706, 11.188], [0.913, 4.328, 12.261], [6.75, 5.894, 5.067], [3.198, 5.538, 8.951], [3.931, 1.414, 12.659], [1.043, 8.726, 6.002], [5.399, 7.84, 9.664], [2.514, 9.02, 5.443], [9.442, 9.755, 8.129], [0.33, 1.726, 9.291], [4.476, 9.098, 7.347], [4.514, 5.241, 14.313], [7.927, 3.803, 6.381], [2.864, 10.297, 14.644], [8.487, 1.21, 6.578], [8.363, 5.155, 10.741], [0.566, 0.125, 12.372], [0.017, 8.71, 8.752], [9.188, 5.863, 11.903], [3.513, 2.834, 5.787], [10.244, 9.437, 11.571], [8.631, 2.338, 11.506], [0.571, 7.324, 5.342], [4.574, 1.642, 6.16], [4.758, 7.742, 8.18], [4.596, 2.681, 11.85], [1.63, 1.952, 10.097], [6.364, 0.162, 9.731], [5.736, 3.37, 12.71], [0.358, 5.767, 5.781], [9.471, 1.882, 10.09], [0.589, 9.329, 10.145], [5.62, 6.753, 7.243], [9.351, 6.058, 8.307], [2.053, 5.409, 10.089], [9.217, 4.884, 9.39], [4.083, 9.208, 5.766], [4.626, 5.324, 9.745], [9.428, 6.888, 13.134], [9.804, 0.37, 7.0], [9.68, 7.396, 9.131], [4.896, 7.964, 5.041], [0.142, 5.61, 7.402], [4.504, 1.344, 7.764], [7.487, 1.275, 11.789], [0.147, 10.375, 15.461], [0.369, 1.413, 7.704], [4.37, 0.25, 5.342], [2.232, 4.981, 11.655], [9.456, 5.36, 5.046], [2.791, 6.235, 12.514], [3.315, 7.041, 8.347], [4.229, 6.425, 13.238], [7.167, 10.311, 11.161], [8.207, 6.273, 7.193], [3.06, 4.377, 6.1], [7.349, 2.369, 6.789], [9.622, 7.543, 18.73], [9.687, 5.247, 23.902], [6.19, 8.054, 23.958], [7.929, 10.342, 19.662], [0.941, 9.205, 23.527], [9.689, 10.496, 23.904], [7.938, 3.954, 23.532], [4.035, 8.99, 17.319], [0.939, 7.735, 22.136], [0.937, 5.21, 21.944], [2.688, 5.247, 23.898], [9.64, 6.383, 20.331], [5.672, 3.918, 19.218], [2.689, 1.371, 22.428], [1.458, 2.132, 14.23], [7.941, 9.204, 23.531], [6.186, 2.804, 23.959], [6.188, 1.368, 22.433], [0.938, 3.955, 23.526], [7.936, 2.483, 22.145], [7.714, 4.483, 14.677], [2.69, 6.621, 22.428], [7.692, 4.761, 19.678], [4.447, 10.46, 21.946], [6.307, 1.022, 20.366], [2.69, 8.057, 23.954], [4.444, 5.211, 21.946], [4.439, 3.954, 23.529], [2.692, 6.623, 20.253], [2.747, 9.306, 19.73], [0.808, 10.4, 19.76], [7.94, 7.734, 22.142], [8.019, 8.771, 18.083], [9.716, 7.511, 16.481], [7.938, 5.207, 21.948], [2.56, 7.802, 18.394], [9.308, 9.547, 16.498], [6.515, 8.617, 14.114], [4.441, 7.735, 22.14], [9.687, 1.368, 22.431], [2.531, 1.186, 20.36], [0.711, 8.983, 18.218], [6.538, 0.706, 17.47], [6.24, 6.184, 20.313], [7.938, 10.458, 21.949], [5.728, 2.556, 17.541], [6.188, 5.245, 23.905], [0.892, 6.394, 18.158], [4.003, 6.3, 18.068], [3.395, 3.256, 17.15], [0.937, 10.46, 21.944], [6.109, 9.289, 17.175], [9.692, 8.056, 23.954], [4.491, 10.469, 19.88], [4.442, 9.205, 23.529], [0.937, 2.484, 22.137], [9.582, 2.445, 18.204], [7.734, 9.638, 15.364], [2.746, 4.037, 19.764], [1.155, 1.788, 18.182], [6.19, 6.618, 22.432], [4.439, 2.485, 22.139], [9.688, 6.619, 22.43], [6.189, 10.495, 23.907], [2.69, 10.497, 23.897], [8.185, 5.958, 18.174], [2.687, 2.807, 23.952], [2.326, 7.496, 16.117], [4.415, 5.364, 19.825], [9.66, 1.218, 20.228], [9.689, 2.806, 23.956], [9.581, 9.143, 20.103], [0.732, 6.489, 16.029], [3.713, 5.229, 16.33], [1.187, 0.273, 14.141], [7.137, 6.055, 10.249], [0.936, 5.099, 19.862], [5.775, 4.442, 16.431], [6.272, 7.533, 15.965], [1.594, 2.837, 16.202], [5.91, 3.822, 14.497], [4.397, 7.844, 13.992], [9.134, 0.491, 17.961], [5.237, 2.241, 15.318], [10.322, 8.137, 12.542], [6.366, 9.482, 12.27], [9.726, 3.925, 14.288], [5.238, 9.907, 15.182], [1.686, 4.912, 15.746], [10.007, 3.151, 16.276], [5.917, 9.236, 19.26], [8.014, 7.394, 13.665], [2.784, 2.43, 18.93], [1.429, 2.305, 12.162], [5.347, 6.484, 12.054], [4.306, 1.437, 18.539], [10.225, 6.025, 14.287], [3.544, 8.779, 15.486], [9.716, 3.912, 19.562], [4.411, 0.893, 14.39], [7.694, 3.112, 18.181], [7.386, 5.842, 16.28]]}, "structure_after_r2SCAN": {"cell_angstrom": [10.5, 10.5, 29.0], "elements": "Si Si Si O O O O O Si O O O O O O O O O Si O Si O O O Si O O O O O Si O Si O O Si Si O Si Si Si O O O Si O O O Si O O Si O Si Si O O O O O O O O Si O O O Si Si O Si Si Hf O O Hf Hf O Hf O O O O O O Hf O Hf O Hf Hf O O Hf Hf O O O O Hf O O Hf O O O O Hf Hf Hf O Hf O O O O O Hf O O O O O Hf O Hf Hf O Hf O O O Hf O Hf O O O O O Hf O O O Ga In Ga O In O O In Ga O O O O O In O O O O O Ga In O O O Ga O Ga O In", "tags": "101000110010010110110100101010110101100011110110011011010001100101011000122122212221121222221212122211121121112211112121112121221111222221211121111111111111111111111111111111", "positions_angstrom": [[5.518, 6.431, 10.476], [5.356, 6.507, 5.66], [5.597, 1.488, 9.016], [4.18, 5.397, 5.5], [1.628, 4.806, 5.428], [1.114, 8.47, 7.594], [4.888, 2.248, 10.243], [3.184, 3.748, 11.564], [8.049, 5.33, 5.872], [6.78, 2.412, 8.325], [8.61, 9.628, 10.963], [6.089, 2.103, 5.808], [2.906, 4.525, 7.724], [9.529, 2.446, 12.689], [0.042, 10.028, 5.796], [7.796, 3.669, 11.126], [0.773, 4.25, 12.105], [6.75, 5.894, 5.067], [3.138, 5.551, 8.94], [3.661, 1.471, 12.531], [1.043, 8.726, 6.002], [5.373, 7.848, 9.664], [2.514, 9.02, 5.443], [9.442, 9.755, 8.129], [0.3, 1.748, 9.28], [4.476, 9.098, 7.347], [4.234, 5.176, 14.128], [7.927, 3.803, 6.381], [2.603, 10.263, 14.449], [8.487, 1.21, 6.578], [8.264, 5.114, 10.678], [0.403, 0.156, 12.284], [0.017, 8.71, 8.752], [9.109, 5.871, 11.783], [3.513, 2.834, 5.787], [10.139, 9.434, 11.517], [8.546, 2.301, 11.44], [0.571, 7.324, 5.342], [4.574, 1.642, 6.16], [4.758, 7.742, 8.18], [4.445, 2.697, 11.744], [1.607, 1.936, 10.072], [6.323, 0.13, 9.619], [5.602, 3.315, 12.619], [0.358, 5.767, 5.781], [9.417, 1.876, 10.033], [0.562, 9.314, 10.143], [5.62, 6.753, 7.243], [9.351, 6.058, 8.307], [1.898, 5.411, 9.957], [9.134, 4.859, 9.336], [4.083, 9.208, 5.766], [4.531, 5.337, 9.775], [9.248, 6.912, 13.014], [9.804, 0.37, 7.0], [9.68, 7.392, 9.122], [4.896, 7.964, 5.041], [0.142, 5.61, 7.402], [4.504, 1.344, 7.764], [7.404, 1.23, 11.688], [-0.21, 10.278, 15.258], [0.369, 1.413, 7.704], [4.37, 0.25, 5.342], [2.062, 4.96, 11.515], [9.456, 5.36, 5.046], [2.589, 6.254, 12.324], [3.315, 7.041, 8.347], [3.982, 6.414, 13.123], [7.08, 10.272, 11.063], [8.207, 6.273, 7.193], [3.06, 4.377, 6.1], [7.349, 2.369, 6.789], [9.116, 7.471, 18.549], [9.16, 5.191, 23.65], [5.663, 7.998, 23.705], [7.403, 10.337, 19.407], [0.413, 9.149, 23.274], [9.162, 10.441, 23.651], [7.41, 3.898, 23.278], [3.647, 8.924, 17.131], [0.412, 7.679, 21.883], [0.41, 5.155, 21.692], [2.16, 5.191, 23.645], [9.15, 6.3, 20.109], [5.195, 3.841, 19.005], [2.162, 1.315, 22.175], [1.307, 2.096, 14.186], [7.413, 9.148, 23.278], [5.658, 2.748, 23.706], [5.66, 1.312, 22.18], [0.411, 3.899, 23.273], [7.409, 2.428, 21.892], [7.461, 4.54, 14.44], [2.162, 6.565, 22.175], [7.206, 4.698, 19.495], [3.92, 10.404, 21.693], [5.772, 0.987, 20.11], [2.162, 8.001, 23.701], [3.917, 5.155, 21.694], [3.912, 3.899, 23.276], [2.19, 6.552, 19.987], [2.219, 9.245, 19.454], [0.256, 10.331, 19.522], [7.412, 7.678, 21.889], [7.578, 8.729, 17.86], [9.188, 7.348, 16.268], [7.41, 5.152, 21.695], [2.078, 7.746, 18.15], [8.986, 9.465, 16.34], [6.257, 8.587, 13.962], [3.914, 7.679, 21.887], [9.159, 1.313, 22.178], [2.038, 1.112, 20.106], [0.173, 8.911, 17.951], [6.215, 0.601, 17.416], [5.738, 6.126, 20.063], [7.411, 10.403, 21.696], [5.334, 2.464, 17.379], [5.661, 5.189, 23.652], [0.415, 6.333, 17.924], [3.562, 6.281, 17.832], [3.142, 3.199, 16.939], [0.41, 10.404, 21.691], [5.714, 9.208, 17.0], [9.164, 8.001, 23.701], [3.996, 10.355, 19.642], [3.915, 9.149, 23.276], [0.409, 2.428, 21.884], [9.153, 2.414, 17.991], [7.44, 9.626, 15.158], [2.286, 3.967, 19.493], [0.748, 1.831, 17.916], [5.663, 6.562, 22.179], [3.912, 2.43, 21.886], [9.161, 6.564, 22.177], [5.662, 10.439, 23.654], [2.163, 10.442, 23.644], [7.703, 5.915, 18.024], [2.159, 2.751, 23.699], [1.8, 7.627, 15.936], [3.934, 5.3, 19.587], [9.164, 1.195, 19.981], [9.162, 2.75, 23.703], [9.086, 9.097, 19.883], [0.357, 6.443, 15.896], [3.493, 5.136, 16.144], [0.921, 0.281, 14.08], [7.03, 6.015, 10.229], [0.473, 5.016, 19.625], [5.551, 4.407, 16.247], [5.956, 7.486, 15.746], [1.247, 2.909, 16.092], [5.702, 3.794, 14.395], [4.059, 7.826, 13.879], [8.811, 0.431, 17.747], [5.028, 2.172, 15.166], [10.197, 8.146, 12.493], [6.196, 9.469, 12.113], [9.437, 3.943, 14.129], [4.954, 9.87, 15.029], [1.438, 4.934, 15.609], [9.643, 3.216, 16.097], [5.476, 9.149, 19.088], [7.813, 7.418, 13.469], [2.389, 2.338, 18.722], [1.413, 2.263, 12.141], [5.215, 6.539, 12.05], [3.851, 1.29, 18.26], [10.014, 6.01, 14.143], [3.176, 8.733, 15.316], [9.257, 3.857, 19.352], [4.14, 0.858, 14.263], [7.259, 3.024, 18.019], [7.19, 5.878, 16.053]]}, "run_times": ["melt and quench of 2 cells with the learned potential PET-MAD, 64 runs (174 atoms): 2,272 to 5,808 s each on 4 vCPUs (AMD EPYC, Intel Xeon).", "r²SCAN relaxation, 127 runs (174 atoms): 98 to 1,355 s each on 16 vCPUs (AMD EPYC, Intel Xeon).", "HSE06 single point, 4 runs (174 atoms): 565 to 763 s each on 16 vCPUs (AMD EPYC)."]}